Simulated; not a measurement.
{"formula": "Rb3U2O5F2", "space_group": "Cmcm", "property": "refractive index and optical absorption", "method": {"name": "r²SCAN+U by independent particles, moved to HSE06's gap, without excitons, local fields, phonons or spin–orbit coupling", "program": "dft", "known_error": "We have no test on magnets, and in our tests on 54 other crystals with direct gaps over 1.2 eV, it missed the refractive index measured below the gap by 3% on average."}, "notes": ["In a magnet one shift for all transitions is crude, and those within an ion's own shell, which colour many such crystals, are missing. With uranium, spin–orbit coupling could lower the edge by anything from almost nothing to about 1.2 eV, and no value from this spectrum is corrected for that. If p, d or f levels of uranium form a band edge, spin–orbit coupling mixes them, which can brighten a weak or forbidden transition, though not one that parity forbids. r²SCAN+U misplaces the f levels of uranium, so the transitions from or to them are unreliable.", "Spin–orbit coupling, which is left out, splits a partly filled f shell, and may change the gap and this spectrum markedly.", "The onsets share the error of HSE06's gap. We have no test on such magnets, and in our tests on four magnetic dioxides of actinides HSE06 missed the measured gap by 0.3 eV on average.", "Coordinates of k are in the reciprocal axes of the conventional cell.", "The remaining notes are on the crystal's structure and ground state.", "The ground state's moments on uranium are the spins alone, without the orbital moments that spin–orbit coupling brings. The real moments on uranium, and their order, may be quite different, or they may vanish.", "In our tests on UO₂, CeO₂ and CeF₃, the gap in r²SCAN+U was about 1 to 3 eV too narrow (against the measured gaps in Chen and Kaltsoyannis, J. Phys. Chem. C 126, 11426, 2022; Lukens et al., Chemical Science, 2023; and Itoh et al., Journal of Luminescence, 2009).", "With spin–orbit coupling a gap in r²SCAN+U is usually too narrow, so it needn't be nearer the real one than the gap without.", "r²SCAN+U can choose the wrong magnetic order, or give one to a crystal that really has none.", "With a U, an order of the f orbitals can distort a crystal far more than it really does."], "structure": {"cell": {"a": 6.164, "b": 23.587, "c": 6.142}, "sites": [["Rb", "4c", 0, 0.062, 0.25], ["Rb", "4c", 0, 0.2501, 0.25], ["Rb", "4c", 0, 0.4378, 0.25], ["U", "4c", 0, 0.6566, 0.25], ["U", "4c", 0, 0.8423, 0.25], ["O", "4c", 0, 0.7469, 0.25], ["O", "16h", 0.2437, 0.3482, 0.5049], ["F", "4c", 0, 0.5575, 0.25], ["F", "4c", 0, 0.9442, 0.25]], "relaxed_in": "r²SCAN+U (U = 1 eV on uranium)", "starting_structure": "a calculated one from the Alexandria database"}, "values": {"refractive_index_at_long_wavelengths": 1.82, "electronic_permittivity": 3.31, "refractive_index_at_589_nm": 1.87, "refractive_index_at_589_nm_by_polarisation": {"along a": 1.9, "along b": 1.81, "along c": 1.91}, "birefringence_at_long_wavelengths": 0.09, "birefringence_at_589_nm": 0.093, "abbe_number": null, "onset_of_direct_absorption_at_1_per_μm_eV": 2.74, "onset_above_band_gap_eV": 0.27, "onset_of_direct_absorption_at_10_per_μm_eV": 2.86, "direct_absorption_at_589_nm_per_μm": 0, "efficiency_of_an_ideal_solar_cell_0.5_μm_thick_by_direct_absorption_percent": 6.9}, "ground_state": {"method": "r²SCAN+U", "program": "dft", "energy_above_hull_meV_per_atom": 45, "magnetic_order": "ferrimagnetic"}, "notes_on_the_results": {"notes": ["Every transition is moved up by 1.20 eV, which makes the least direct gap 2.67 eV, as in HSE06. The band gap in HSE06 is 2.47 eV, and without a phonon or the flip of a spin nothing is absorbed between the two.", "The transition across r²SCAN+U's least direct gap, at the zone-boundary point k = (0, 1, 0), is forbidden or nearly so: its Kane energy 2|p|²/m is under 0.01 eV. The first transition at that point whose mean Kane energy is 1 eV or more lies 2.63 eV higher.", "The polarisations' onsets lie close together: their spread, from where one reaches 1 per μm to where all do, is 0.07 eV.", "Up to 10 eV, the mean ε₂, smoothed by 0.1 eV, has 5 peaks, of which the lowest in energy and the most prominent are 0.72 at 2.9 eV, 2.8 at 5.9 eV, 2.7 at 7.1 eV and 2.9 at 9.0 eV.", "The mean index rises by 0.0721 from 656 to 486 nm, for an Abbe number of 12.1, which doesn't count, since the crystal absorbs at or near those wavelengths.", "Sunlight (AM1.5G) offers 6.5 mA/cm² above the band gap of 2.47 eV, of which a film 500 nm thick on a mirror, with no reflection at its front, absorbs 3.5 by direct transitions. With only the radiative loss of a perfect absorber with that gap, a film's efficiency would be 6.9%.", "The remaining notes are on the crystal's structure and ground state.", "The crystal's relaxation began in space group I4/mmm with 12 atoms in the primitive cell, and didn't keep that symmetry.", "Against the structure on which the magnetic orders were first compared, the lowest one's relaxation shifts atoms by up to 0.07 Å."]}, "run_times": {"this_property": ["HSE06 single point with band energies (24 atoms, 25 k-points, bands at 6 k-points, spin-polarised): 12 min on 16 vCPUs (Intel Xeon).", "HSE06 single point with band energies (24 atoms, 25 k-points, bands at 6 k-points, spin-polarised): 9.1 min on 32 vCPUs (Intel Xeon).", "PBEsol+U single point, 2 runs (24 atoms, 9 k-points, spin-polarised): 41 to 44 s each on 4 vCPUs (Intel Xeon).", "PBEsol+U search for the lowest filling of the orbitals (24 atoms, 9 k-points, spin-polarised, light settings): 6.5 min on 4 vCPUs (Intel Xeon).", "r²SCAN+U single point with independent-particle optics, 2 runs (24 atoms, 96 k-points, spin-polarised): 4.6 min (1 k-point for the optics, 81 empty bands) and 42 min (136 empty bands, k·p interpolation between the k-points) on 16 vCPUs (Intel Xeon).", "Together these used 21 vCPU-hours."]}}